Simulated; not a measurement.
{"formula": "Bi6MgNb3O18", "space_group": "P1", "property": "electric field gradients and quadrupole couplings", "method": {"name": "r²SCAN", "program": "dft", "known_error": "In our tests on 74 crystals, none a known magnet or with a U, 83 quadrupole couplings lay typically 10% from the measured ones, but small ones can be far off, and in four salts with nearly degenerate d orbitals Fe's Mössbauer splittings were mostly 1.6 to 3 times too large."}, "notes": ["The gradients are for atoms at rest. Vzz is the tensor's principal value of largest size. A coupling is the size of eQVzz/h, for the isotope's tabulated quadrupole moment Q (Stone, IAEA, INDC(NDS)-0833, 2021, and for Bi arXiv:2503.19488). A site's number counts its element's sites in the structure's order. The gradients are calculated with harder PAW data than usual, which can change the gradients at elements other than Bi by about a tenth.", "Spin–orbit coupling is left out, which can move the gradients at and beside Bi. In our tests it moved some heavy elements' by next to nothing, and Bi's in Bi₂Se₃ by over half.", "The gradients are those of the magnetic state, whose order, uneven filling of the orbitals or slight distortion can give a site a gradient or an asymmetry that the structure's symmetry forbids. Where it makes a site's atoms differ, the largest is given. An NQR line leaves out the hyperfine field of that order, which would split it.", "The remaining notes are on the crystal's structure and ground state.", "r²SCAN can choose the wrong magnetic order, or give one to a crystal that really has none."], "caution": "Some of these results are doubtful; see the notes after them.", "values": {"sites": {"Bi1": {"Vzz_1e21_V_per_m2": -47.7, "asymmetry": 0.79, "Vzz_axis": "at 31° to its shortest bond (to O)", "isotope": "209Bi", "quadrupole_coupling_size_MHz": 487, "highest_NQR_line_MHz": 76.8}, "Bi2": {"Vzz_1e21_V_per_m2": -41.3, "asymmetry": 0.53, "Vzz_axis": "at 38° to its shortest bond (to O)", "isotope": "209Bi", "quadrupole_coupling_size_MHz": 421, "highest_NQR_line_MHz": 68.6}, "Bi3": {"Vzz_1e21_V_per_m2": 23.0, "asymmetry": 0.92, "Vzz_axis": "at 84° to its shortest bond (to O)", "isotope": "209Bi", "quadrupole_coupling_size_MHz": 235, "highest_NQR_line_MHz": 36.4}, "Bi4": {"Vzz_1e21_V_per_m2": -51.2, "asymmetry": 0.39, "Vzz_axis": "at 31° to its shortest bond (to O)", "isotope": "209Bi", "quadrupole_coupling_size_MHz": 523, "highest_NQR_line_MHz": 86.1}, "Bi5": {"Vzz_1e21_V_per_m2": -56.8, "asymmetry": 0.42, "Vzz_axis": "at 14° to its shortest bond (to O)", "isotope": "209Bi", "quadrupole_coupling_size_MHz": 579, "highest_NQR_line_MHz": 95.1}, "Bi6": {"Vzz_1e21_V_per_m2": -18.5, "asymmetry": 0.45, "Vzz_axis": "at 22° to its shortest bond (to O)", "isotope": "209Bi", "quadrupole_coupling_size_MHz": 189, "highest_NQR_line_MHz": 31.0}, "Mg": {"Vzz_1e21_V_per_m2": -1.0, "asymmetry": 0.65, "isotope": "25Mg", "quadrupole_coupling_size_MHz": 4.84, "highest_NQR_line_MHz": 1.35}, "Nb1": {"Vzz_1e21_V_per_m2": 3.31, "asymmetry": 0.41, "isotope": "93Nb", "quadrupole_coupling_size_MHz": 25.6, "highest_NQR_line_MHz": 4.21}, "Nb2": {"Vzz_1e21_V_per_m2": 4.76, "asymmetry": 0.32, "isotope": "93Nb", "quadrupole_coupling_size_MHz": 36.8, "highest_NQR_line_MHz": 6.09}, "Nb3": {"Vzz_1e21_V_per_m2": 7.91, "asymmetry": 0.66, "isotope": "93Nb", "quadrupole_coupling_size_MHz": 61.2, "highest_NQR_line_MHz": 9.83}, "O1": {"Vzz_1e21_V_per_m2": 1.79, "asymmetry": 0.96, "isotope": "17O", "quadrupole_coupling_size_MHz": 1.11, "highest_NQR_line_MHz": 0.296}, "O2": {"Vzz_1e21_V_per_m2": 5.98, "asymmetry": 0.34, "isotope": "17O", "quadrupole_coupling_size_MHz": 3.7, "highest_NQR_line_MHz": 1.09}, "O3": {"Vzz_1e21_V_per_m2": -3.26, "asymmetry": 0.53, "isotope": "17O", "quadrupole_coupling_size_MHz": 2.02, "highest_NQR_line_MHz": 0.576}, "O4": {"Vzz_1e21_V_per_m2": 3.57, "asymmetry": 0.89, "isotope": "17O", "quadrupole_coupling_size_MHz": 2.21, "highest_NQR_line_MHz": 0.594}, "O5": {"Vzz_1e21_V_per_m2": -5.03, "asymmetry": 0.99, "isotope": "17O", "quadrupole_coupling_size_MHz": 3.12, "highest_NQR_line_MHz": 0.825}, "O6": {"Vzz_1e21_V_per_m2": 6.83, "asymmetry": 0.34, "isotope": "17O", "quadrupole_coupling_size_MHz": 4.23, "highest_NQR_line_MHz": 1.24}, "O7": {"Vzz_1e21_V_per_m2": 1.66, "asymmetry": 0.48, "isotope": "17O", "quadrupole_coupling_size_MHz": 1.03, "highest_NQR_line_MHz": 0.296}, "O8": {"Vzz_1e21_V_per_m2": 2.38, "asymmetry": 0.29, "isotope": "17O", "quadrupole_coupling_size_MHz": 1.48, "highest_NQR_line_MHz": 0.435}, "O9": {"Vzz_1e21_V_per_m2": 2.87, "asymmetry": 0.41, "isotope": "17O", "quadrupole_coupling_size_MHz": 1.78, "highest_NQR_line_MHz": 0.518}, "O10": {"Vzz_1e21_V_per_m2": -3.07, "asymmetry": 0.74, "isotope": "17O", "quadrupole_coupling_size_MHz": 1.9, "highest_NQR_line_MHz": 0.526}, "O11": {"Vzz_1e21_V_per_m2": 6.33, "asymmetry": 0.14, "isotope": "17O", "quadrupole_coupling_size_MHz": 3.92, "highest_NQR_line_MHz": 1.17}, "O12": {"Vzz_1e21_V_per_m2": -2.32, "asymmetry": 0.81, "isotope": "17O", "quadrupole_coupling_size_MHz": 1.44, "highest_NQR_line_MHz": 0.392}, "O13": {"Vzz_1e21_V_per_m2": -5.4, "asymmetry": 0.29, "isotope": "17O", "quadrupole_coupling_size_MHz": 3.34, "highest_NQR_line_MHz": 0.988}, "O14": {"Vzz_1e21_V_per_m2": -6.42, "asymmetry": 0.84, "isotope": "17O", "quadrupole_coupling_size_MHz": 3.97, "highest_NQR_line_MHz": 1.08}, "O15": {"Vzz_1e21_V_per_m2": -1.99, "asymmetry": 0.98, "isotope": "17O", "quadrupole_coupling_size_MHz": 1.23, "highest_NQR_line_MHz": 0.328}, "O16": {"Vzz_1e21_V_per_m2": -1.67, "asymmetry": 0.33, "isotope": "17O", "quadrupole_coupling_size_MHz": 1.03, "highest_NQR_line_MHz": 0.303}, "O17": {"Vzz_1e21_V_per_m2": -2.42, "asymmetry": 0.17, "isotope": "17O", "quadrupole_coupling_size_MHz": 1.5, "highest_NQR_line_MHz": 0.446}, "O18": {"Vzz_1e21_V_per_m2": -2.48, "asymmetry": 0.38, "isotope": "17O", "quadrupole_coupling_size_MHz": 1.53, "highest_NQR_line_MHz": 0.448}}}, "structure": {"cell": {"a": 5.419, "b": 5.507, "c": 13.266, "alpha": 90.53, "beta": 101.63, "gamma": 89.78}, "sites": [["Bi", "1a", 0, 0, 0], ["Bi", "1a", 0.0309, 0.5197, 0.196], ["Bi", "1a", 0.2471, 0.5107, 0.623], ["Bi", "1a", 0.4319, 0.4578, 0.9973], ["Bi", "1a", 0.5773, 0.9964, 0.1995], ["Bi", "1a", 0.7494, 0.0205, 0.6192], ["Mg", "1a", 0.332, 0.072, 0.7781], ["Nb", "1a", 0.1611, 0.0618, 0.434], ["Nb", "1a", 0.6564, 0.5651, 0.4313], ["Nb", "1a", 0.8243, 0.5766, 0.7821], ["O", "1a", 0.0106, 0.3143, 0.7251], ["O", "1a", 0.0915, 0.7856, 0.7218], ["O", "1a", 0.2338, 0.2763, 0.103], ["O", "1a", 0.2595, 0.7697, 0.1037], ["O", "1a", 0.3262, 0.0966, 0.9266], ["O", "1a", 0.3262, 0.1236, 0.6029], ["O", "1a", 0.3715, 0.3675, 0.4244], ["O", "1a", 0.4616, 0.8784, 0.4325], ["O", "1a", 0.5168, 0.4064, 0.7727], ["O", "1a", 0.6661, 0.8966, 0.7709], ["O", "1a", 0.6373, 0.6094, 0.6006], ["O", "1a", 0.6685, 0.5882, 0.2958], ["O", "1a", 0.7396, 0.2764, 0.1077], ["O", "1a", 0.7705, 0.7749, 0.1086], ["O", "1a", 0.9125, 0.3148, 0.479], ["O", "1a", 0.977, 0.8007, 0.4851], ["O", "1a", 0.968, 0.5688, 0.9189], ["O", "1a", 1.0097, 0.055, 0.2988]], "relaxed_in": "r²SCAN", "starting_structure": "a guess, made by putting other elements into another crystal's structure, and relaxing or resizing it with learned potentials"}, "ground_state": {"method": "r²SCAN", "program": "dft", "energy_above_hull_meV_per_atom": 24, "magnetic_order": "ferromagnetic", "kind_of_order_is_decided_in_this_method": false}, "notes_on_the_results": {"notes": ["By Löwdin's projections, Bi1's p orbital along the axis of Vzz holds 0.65 electrons, and the two across it 0.51 each on average; Bi4's p orbital along the axis of Vzz holds 0.64 electrons, and the two across it 0.51 each on average; Bi5's p orbital along the axis of Vzz holds 0.63 electrons, and the two across it 0.50 each on average. These counts move charge from anions to cations, so they compare only between sites with like neighbours, and to about 0.03 electron. In our tests an imbalance of under 0.2 electron followed the gradient poorly.", "Where the asymmetry is near 1, Vzz's sign and axis say little.", "The remaining notes are on the crystal's structure and ground state.", "The magnetic order is undecided, since the lowest states are too close to rank with confidence.", "In r²SCAN, a gap as narrow as this crystal's is often half the real one, or less."]}, "run_times": {"this_property": ["r²SCAN single point with electric field gradients (28 atoms, 120 k-points, spin-polarised, 800 eV cutoff): 4.8 min on 16 vCPUs (AMD EPYC).", "r²SCAN single point (28 atoms, 120 k-points, spin-polarised): 2.4 min on 16 vCPUs (AMD EPYC).", "Together these used 1.9 vCPU-hours."]}}